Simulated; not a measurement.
{"formula": "Sc2RhGa8", "space_group": "P4/mmm", "property": "relaxed structure and formation energy", "method": {"name": "r²SCAN", "program": "dft", "known_error": "On alloys and other crystals with few anions or none in our tests, it missed measured formation enthalpies by 0.05 eV per atom and volumes by 1.5% on average. Its competing phases and elements may have used any of our builds. Put on one zero, their energies agreed within 0.13 meV per atom in nine of ten, but about one magnetic run in fifty ended in another state."}, "notes": ["A learned potential took the relaxation's first steps, and DFT finished it. No distortion of lower symmetry was looked for, except any that an order of spins or orbitals brings, so the crystal may be unstable against one.", "The hull is built from a list of measured and predicted phases of these elements, in the same method. Most of those were relaxed by a learned potential and then loosely by DFT, which in a few left the potential's cell as it was.", "In our tests the cohesive energies of 22 transition metals missed by 0.4 eV per atom on average, and a compound carries its elements' errors in proportion.", "The states at the Fermi level are averaged over about 0.1 eV.", "A label such as Ga1 counts that element's sites, in the structure's order.", "The formation energy is relative to hcp Sc (ferromagnetic in r²SCAN, unlike the real metal; the moments lower that metal by about 40 meV per Sc atom), fcc Rh and α-Ga.", "Our list of phases has no other structure of this formula, so none was compared."], "structure": {"cell": {"a": 4.145, "c": 10.768}, "sites": [["Sc", "2g", 0, 0, 0.3133], ["Rh", "1a", 0, 0, 0], ["Ga", "2e", 0, 0.5, 0.5], ["Ga", "2h", 0.5, 0.5, 0.3076], ["Ga", "4i", 0, 0.5, 0.1295]], "relaxed_in": "r²SCAN", "before_relaxation": {"source": "a calculated one from the Alexandria database", "space_group": "P4/mmm", "cell": {"a": 4.206, "c": 10.8}, "sites": [["Sc", "2g", 0, 0, 0.3135], ["Rh", "1a", 0, 0, 0], ["Ga", "2e", 0, 0.5, 0.5], ["Ga", "2h", 0.5, 0.5, 0.3094], ["Ga", "4i", 0, 0.5, 0.1292]]}}, "values": {"formation_energy_eV_per_atom": -0.559, "energy_above_hull_meV_per_atom": 0, "cohesive_energy_eV_per_atom": 3.85, "band_gap_eV": 0.0, "states_at_fermi_level_per_eV_per_atom": 0.32, "unenhanced_sommerfeld_coefficient_mJ_per_K2_per_mol_of_atoms": 0.74, "density_g_per_cm3": 6.74, "volume_Å3_per_atom": 16.82, "magnetic_order": "none", "dimensions_of_bonding": 3, "is_polar": false, "nearest_neighbours_Å": {"Rh–Ga": 2.5, "Ga–Ga": 2.79, "Sc–Ga": 2.87}, "neighbours": {"Sc": "12 Ga (4 at 2.87, 4 at 2.89 and 4 at 2.93 Å) and 1 Rh at 3.37 Å", "Rh": "8 Ga at 2.50 Å and 2 Sc at 3.37 Å", "Ga1": "4 Sc at 2.89 Å and 8 Ga at 2.93 Å [cuboctahedron]", "Ga2": "8 Ga (4 at 2.82 and 4 at 2.93 Å) and 4 Sc at 2.93 Å [cuboctahedron]", "Ga3": "2 Rh at 2.50 Å (112° apart), 7 Ga (1 at 2.79, 2 at 2.82 and 4 at 2.93 Å) and 2 Sc at 2.87 Å"}, "lowest_mixture_of_other_formulas": [{"formula": "ScRhGa5", "space_group": "P4/mmm", "share_of_atoms": 0.636, "formation_energy_eV_per_atom": -0.584, "structure_is_by_analogy": true}, {"formula": "ScGa3", "space_group": "Pm-3m", "share_of_atoms": 0.364, "formation_energy_eV_per_atom": -0.513, "structure_is_from": "the Materials Project"}], "energy_above_that_mixture_meV_per_atom": -1}, "notes_on_the_results": {"notes": ["The relaxed crystal is itself among the listed phases, one from Alexandria.", "No lower state came from starting with parallel or opposed spins."]}, "run_times": {"relaxation_and_ground_state": ["The learned potential PET-MAD, first guess at the structure, which DFT may not use (11 atoms): 17 s on 4 vCPUs (AMD EPYC).", "r²SCAN single point, 8 runs (11 atoms): from 8 s (200 k-points, light settings) to 20 s (196 k-points, spin-polarised, light settings) on 4 vCPUs (AMD EPYC), summing to 1.7 min.", "r²SCAN single point, 4 runs (22 atoms, spin-polarised, light settings): from 11 s (100 k-points) to 16 s (108 k-points) on 16 vCPUs (AMD EPYC), summing to 52 s.", "r²SCAN relaxation, 2 runs (11 atoms, 5 steps): 9 s (196 k-points) and 14 s (486 k-points) on 16 vCPUs (AMD EPYC).", "r²SCAN single point with band energies (11 atoms, 256 k-points, bands at 126 k-points): 9 s on 16 vCPUs (AMD EPYC).", "Together these used 30 vCPU-minutes."]}}